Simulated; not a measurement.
{"formula": "C5H2Br2S3", "space_group": "P2_1/c", "property": "orbital make-up of the electronic states", "method": {"name": "r²SCAN+rVV10, with Löwdin's projections of the states", "program": "our DFT code", "known_error": "In our tests on 61 crystals, our DFT code and VASP agreed within 0.05 eV on a centre and 1 point on a share nine times in ten, but another choice of orbitals often changes a share by 10 to 60% of itself, and typically moves a centre by 0.1 eV, or by 0.3 for an early metal's d and 0.7 for a metal's p."}, "notes": ["Our DFT code projects the states on free atoms' orbitals, made orthogonal by Löwdin's method, and our own script averages over energy, so counts and shares are approximate.", "A shell's centre is the mean energy of the middle 80% of its filled states, over all its element's atoms, and its marks are the means around their 10% and 90% points. Its count includes its share of the bonds, so a formally empty shell has one too.", "Energies are from the valence-band top, and states are counted down to −12 eV, or −17 for C 2p, S 3p and Br 4p. A shell may have gaps between its marks, so its centre is a mean and needn't be a level. Weight in a distant band can pull a mark far out, and the centre too.", "The shares of the highest filled and the lowest empty state are means over any states that are degenerate with them. Those within 0.3 eV can differ, since a flatter band nearby can outweigh that state.", "The rest of the states lies in shells that aren't named, such as most elements' outer s, or in no orbital, as between the atoms.", "These states are calculated without spin–orbit coupling, which would split Br 4p.", "The remaining notes are on the crystal's structure and ground state.", "In a crystal of molecules, the gap in r²SCAN+rVV10 was typically 35 to 45% narrower than by G₀W₀ in our tests."], "structure": {"cell": {"a": 7.403, "b": 10.992, "c": 11.136, "beta": 113.77}, "sites": [["C", "4e", 0.0056, 0.2015, 0.4576], ["C", "4e", 0.0885, 0.5429, 0.1922], ["C", "4e", 0.1118, 0.0296, 0.3596], ["C", "4e", 0.1502, 0.6427, 0.1355], ["C", "4e", 0.4531, 0.5817, 0.3431], ["H", "4e", 0.3984, 0.0438, 0.1219], ["H", "4e", 0.44, 0.6428, 0.4166], ["S", "4e", 0.2289, 0.1373, 0.4784], ["S", "4e", 0.2756, 0.042, 0.8098], ["S", "4e", 0.4039, 0.6668, 0.1924], ["Br", "4e", 0.0044, 0.6668, 0.4398], ["Br", "4e", 0.2536, 0.5871, 0.8118]], "relaxed_in": "r²SCAN+rVV10", "starting_structure": "a measured one from the Crystallography Open Database"}, "values": {"filled_shells": {"C 2p": {"electrons_per_atom": 3.0, "centre_eV": null, "lower_mark_eV": null, "upper_mark_eV": -1.7}, "H 1s": {"electrons_per_atom": 0.6, "centre_eV": -6.86, "lower_mark_eV": -11.4, "upper_mark_eV": -2.9}, "S 3p": {"electrons_per_atom": 3.9, "centre_eV": -3.8, "lower_mark_eV": -8.2, "upper_mark_eV": -0.5}, "Br 4p": {"electrons_per_atom": 5.0, "centre_eV": -3.41, "lower_mark_eV": -6.8, "upper_mark_eV": -1.7}}, "shares_within_0.3_eV_of_the_valence_band_top_percent": {"S 3p": 48, "C 2p": 34, "Br 4p": 14, "H 1s": 2, "the rest": 2}, "shares_within_0.3_eV_of_the_conduction_band_bottom_percent": {"S 3p": 33, "C 2p": 18, "Br 4p": 16, "H 1s": 1, "the rest": 33}, "shares_of_the_highest_filled_state_percent": {"S 3p": 63, "C 2p": 24, "Br 4p": 8, "H 1s": 3, "the rest": 1}, "shares_of_the_lowest_empty_state_percent": {"S 3p": 35, "C 2p": 16, "Br 4p": 13, "H 1s": 1, "the rest": 34}}, "ground_state": {"method": "r²SCAN+rVV10", "program": "our DFT code", "energy_above_hull_meV_per_atom": 279, "magnetic_order": "none"}, "notes_on_the_results": {"notes": ["Part of C 2p lies far down, among the s bands, which pull its lower mark down to −13.0 eV, and can pull its centre too, which comes out at −6.41 eV, so neither is given as a value."]}, "run_times": {"this_property": ["Our DFT code, r²SCAN+rVV10 single point with density of states (48 atoms, 36 k-points, 240-point k-mesh for the density of states): 82 s on 16 vCPUs (AMD EPYC)."]}}